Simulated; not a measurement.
{"formula": "Mn2FeReO6", "space_group": "P2_1/c", "property": "a calculation that gave no result", "of": {"calculation": "magnetocrystalline anisotropy", "settings": {"functional": "r2SCAN", "self-consistent": false}}, "method": {"name": "magnetocrystalline anisotropy, for the crystal as relaxed in r²SCAN+U (U = 1.7 eV on Mn and 2.5 eV on Fe)", "program": "dft"}, "notes": ["The remaining notes are on the crystal's structure and ground state.", "The magnetic orders were compared without spin–orbit coupling, which is strong on Re, and can change which is lowest.", "r²SCAN+U can choose the wrong magnetic order, or give one to a crystal that really has none."], "caution": "The crystal's structure or ground state is in some doubt; see the notes after the results.", "structure": {"cell": {"a": 5.214, "b": 5.349, "c": 9.351, "beta": 124.26}, "sites": [["Mn", "4e", 0.2373, 0.0487, 0.7462], ["Fe", "2a", 0, 0, 0], ["Re", "2d", 0.5, 0, 0.5], ["O", "4e", 0.1315, 0.1819, 0.4417], ["O", "4e", 0.2546, 0.7023, 0.4246], ["O", "4e", 0.3936, 0.0712, 0.2705]], "relaxed_in": "r²SCAN+U (U = 1.7 eV on Mn and 2.5 eV on Fe)", "starting_structure": "a calculated one from the Materials Project"}, "ground_state": {"method": "r²SCAN+U", "program": "dft", "energy_above_hull_meV_per_atom": 58, "magnetic_order": "antiferromagnetic"}, "notes_on_the_results": {"notes": ["The anisotropy is not settled, since the spins' response to spin–orbit coupling comes out unstable. An unstable response may be the method's fault, or the calculated collinear order may be no minimum.", "The remaining notes are on the crystal's structure and ground state.", "The crystal has moments on Re, which has no U, and in our tests on such compounds so narrow a gap in r²SCAN+U was typically a seventh of HSE06's."]}, "run_times": {"this_calculation": ["r²SCAN single point with force-theorem magnetic anisotropy, stopped by an error, 3 runs (20 atoms, 80 k-points, spin-polarised): 67 s to 2.6 min each on 16 vCPUs (AMD EPYC), summing to 5.1 min."]}}